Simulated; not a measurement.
{"subject": "Diffusion of P along the Σ3 (112)[1-10] symmetric tilt boundary of Al (fcc)", "series": ["Solutes and the host's own atoms diffusing along the Σ3 (112)[1-10] symmetric tilt boundary of Al (fcc), in which the moving element changes", "Diffusion of P along grain boundaries of Al (fcc), in which the boundary changes", "Diffusion of P along the Σ3 (112)[1-10] symmetric tilt boundary of metals, in which the host changes"], "method": "Plane-wave PAW r²SCAN, at a cutoff of 300 eV, with no spin–orbit coupling, zero-point energy, tunnelling or entropy. The periodic cell has 128 sites and one defect, 8.9 Å from its images. Its size is fixed, as are the atoms at its second boundary, 13.4 Å away. The perfect crystal's cell has 108 sites, and meshes that are about as dense. A learned potential proposed the defect's forms and the hops between them, some of several atoms at once, within about 4.5 Å of the boundary. An optimiser of ours then relaxed on r²SCAN's forces the forms that might be lowest, and the forms and saddles of the lowest routes, aiming at 0.03 eV/Å, on 4 k-points and with a Gaussian smearing of 0.25 eV. Those runs had no spin. It passed by those of the host's hops that the potential, corrected by the case's DFT results, put about 0.3 eV or more under their route's top. Hops in which atoms pass from site to site in a ring round the cell were left out. Each relaxed hop was traced from end to end, in steps that move no atom by more than about 1 Å, so a short one may have no points but its ends and its top. No frequencies were calculated. Each energy is a single point on 26 k-points, with a search for lower electronic states, extrapolated from a smearing of 0.15 eV. There the program solves a few k-points and interpolates to the rest, and the search's trials take a coarser mesh. The other methods are such single points on r²SCAN's deciding structures, on 26 k-points, scaled to their own volume of Al: PBEsol (300 eV, lengths × 1.0048) and RPBE (300 eV, lengths × 1.0177). Lengths, charges and moments are r²SCAN's. A route is a chain of hops that carries P on without end, at least partly along the named direction, and its migration barrier is its highest point over that defect's lowest form. A guest and its vacancy or extra atom travel together, within about half the cell's width, so routes on which they part are left out. Each activation energy counts from the lowest state in its own cell, so where the boundary binds the mover it can have a higher one than the crystal and still carry more. An activation energy adds the cost of forming that defect from the lowest state of P in the same cell, with the host's atoms taken from or given to the perfect crystal.", "known_errors": "In random cases without a gap, a second search, twice as hard and on another potential, changed the easiest direction's value by 0.03 eV on average (2% of the mean value), and by over 0.1 eV in 4 of 32, and the other direction's by 0.02 eV on average (1% of the mean value), and by over 0.1 eV in 3 of 32. In tests, mostly of metals' grain boundaries, a new search in a cell of about twice the area changed the easiest direction's value by 0.15 eV on average (8% of the mean value), and by over 0.1 eV in 7 of 12, and the other direction's by 0.13 eV on average (6% of the mean value), and by over 0.1 eV in 3 of 11. One ordered boundary or interface at 0 K isn't a real one, which is more disordered and has many routes.", "lab_check": "This sort missed its lab check, of activation energies in metals. Differences between guests in one metal were off by 0.41 eV, or 148% of their measured size. Differences between metals' self-diffusion were off by 0.50 eV, or 54% of their measured size. Most guests' measurements are of the triple product, which includes segregation, and were compared with the route's top over the guest in the perfect crystal. The median of three of our higher-energy boundaries stood for a polycrystal. Each was taken in its easiest direction, though a real polycrystal needs the harder ones too.", "clean_boundary": {"method": "r²SCAN", "crystal": "fcc", "sigma": 3, "disorientation_deg": 60.0, "energy_J_m2": 0.508, "excess_volume_A": 0.34, "work_of_separation_J_m2": 1.65, "roomiest_hole_radius_A": 2.2, "roomiest_hole_radius_in_the_bulk_A": 2.0, "repeat_in_coincidence_cells": 1, "found_by": "A search of 2,424 trials on interatomic potentials, ranked by the learned PET-MAD, varied the grains' slide, the boundary's number of atoms and its repeat, at the crystal's composition. r²SCAN relaxed the lowest candidates, and this is the lowest of those that ended soundly, or the simplest that ties with it."}, "in_the_perfect_crystal": [{"defect": "P on a site", "searched": {"PET-MAD": {"starts": 5, "forms": 1}, "r²SCAN": {"forms": 1}}, "forms": [{"form": "A", "P": {"neighbours_A": {"Al": [2.76, 2.77, 2.79, 2.79, 2.8, 2.81, 2.81, 2.83, 2.84, 2.84, 2.87, 2.87]}, "next_atom_beyond_those_A": 3.94, "Voronoi_volume_A3": 15.8, "from_the_nearest_Al_site_A": 0.06}, "over_the_lowest_form_eV": {"r²SCAN": 0.0}}], "lowest_form_over_the_lowest_state_of_P_here_eV": {"r²SCAN": 0.0, "PBEsol": 0.0, "RPBE": 0.0}}, {"defect": "P in place of Al, with one Al vacancy", "searched": {"PET-MAD": {"starts": 22, "forms": 9, "paths": 57}, "r²SCAN": {"forms": 1, "paths": 2, "further_tops_looked_at": 2}}, "forms": [{"form": "A", "P": {"neighbours_A": {"Al": [2.63, 2.63, 2.63, 2.64, 2.83, 2.84, 2.97, 2.97, 2.97, 2.98, 3.12]}, "next_atom_beyond_those_A": 3.78, "Voronoi_volume_A3": 17.3, "from_the_nearest_Al_site_A": 0.31}, "emptiest_Al_site_before_it_was_emptied": {"neighbours_A": {"Al": [2.82, 2.82, 2.82, 2.82, 2.82, 2.82, 2.82, 2.82, 2.82, 2.82, 2.82, 2.82]}, "next_atom_beyond_those_A": 3.99, "Voronoi_volume_A3": 15.9}, "nearest_atom_to_that_site_now_A": 2.52, "P_to_that_A": 2.52, "over_the_lowest_form_eV": {"r²SCAN": 0.0}}], "lowest_form_over_the_lowest_state_of_P_here_eV": {"r²SCAN": 0.54, "PBEsol": 0.62, "RPBE": 0.48}, "main_hops": [{"hop": 1, "between_forms": ["A", "A"], "atoms_that_move_A": [["P", 2.21]], "P_at_the_top": {"neighbours_A": {"Al": [2.43, 2.43, 2.54, 2.55, 2.83, 2.84]}, "next_atom_beyond_those_A": 3.37, "Voronoi_volume_A3": 19.1}, "top_over_its_two_ends_eV": {"r²SCAN": [0.23, 0.23]}, "top_over_the_lowest_form_eV": {"r²SCAN": 0.23}}, {"hop": 2, "between_forms": ["A", "A"], "atoms_that_move_A": [["Al", 2.69]], "Al_at_the_top": {"neighbours_A": {"P": [2.48], "Al": [2.59, 2.61, 2.69]}, "next_atom_beyond_those_A": 2.99, "Voronoi_volume_A3": 20.1}, "top_over_its_two_ends_eV": {"r²SCAN": [0.69, 0.69]}, "top_over_the_lowest_form_eV": {"r²SCAN": 0.69}}], "lowest_route_in_any_direction": {"hops_in_a_repeat": 4, "repeat_A": 2.83, "highest_hop": 2, "migration_barrier_eV": {"r²SCAN": 0.69, "PBEsol": 0.53, "RPBE": 0.53}}}, {"defect": "P as an interstitial, or on a site beside an interstitial Al atom", "searched": {"PET-MAD": {"starts": 46, "forms": 3, "paths": 93}, "r²SCAN": {"forms": 1, "paths": 10, "further_tops_looked_at": 21}}, "forms": [{"form": "A", "P": {"neighbours_A": {"Al": [2.22, 2.35, 2.36, 2.37, 2.38]}, "next_atom_beyond_those_A": 2.76, "Voronoi_volume_A3": 13.2, "from_the_nearest_Al_site_A": 1.33}, "host_atoms_well_off_their_sites": 1, "over_the_lowest_form_eV": {"r²SCAN": 0.0}}], "lowest_form_over_the_lowest_state_of_P_here_eV": {"r²SCAN": 1.78, "PBEsol": 1.51, "RPBE": 1.32}, "main_hops": [{"hop": 1, "between_forms": ["A", "A"], "atoms_that_move_A": [["P", 2.82], ["Al", 0.85], ["Al", 0.85]], "P_at_the_top": {"neighbours_A": {"Al": [2.22, 2.22, 2.23, 2.27]}, "next_atom_beyond_those_A": 3.18, "Voronoi_volume_A3": 14.5}, "top_over_its_two_ends_eV": {"r²SCAN": [0.26, 0.26]}, "top_over_the_lowest_form_eV": {"r²SCAN": 0.26}}], "lowest_route_in_any_direction": {"hops_in_a_repeat": 1, "repeat_A": 2.83, "highest_hop": 1, "migration_barrier_eV": {"r²SCAN": 0.26, "PBEsol": 0.24, "RPBE": 0.18}}}], "at_the_boundary": [{"defect": "P on a site", "searched": {"PET-MAD": {"starts": 26, "forms": 10}, "r²SCAN": {"forms": 4}}, "forms": [{"form": "A", "P": {"height_A": 0.66, "neighbours_A": {"Al": [2.58, 2.61, 2.66, 2.69, 2.73, 2.75, 2.78, 2.87, 3.03]}, "next_atom_beyond_those_A": 3.33, "Voronoi_volume_A3": 16.7, "from_the_nearest_Al_site_A": 0.27}, "over_the_lowest_form_eV": {"r²SCAN": 0.0}}, {"form": "B", "P": {"height_A": 0.48, "neighbours_A": {"Al": [2.49, 2.49, 2.49]}, "next_atom_beyond_those_A": 2.79, "Voronoi_volume_A3": 17.6, "from_the_nearest_Al_site_A": 0.71, "Bader_charge_e": -2.0}, "over_the_lowest_form_eV": {"r²SCAN": 0.05}}, {"form": "C", "P": {"height_A": 2.14, "neighbours_A": {"Al": [2.58, 2.62, 2.63, 2.75, 2.78, 2.78, 2.82, 2.87, 3.0, 3.08, 3.1]}, "next_atom_beyond_those_A": 3.79, "Voronoi_volume_A3": 16.3, "from_the_nearest_Al_site_A": 0.29, "Bader_charge_e": -2.0}, "over_the_lowest_form_eV": {"r²SCAN": 0.08}}], "lowest_form_over_the_lowest_state_of_P_here_eV": {"r²SCAN": 0.0, "PBEsol": 0.01, "RPBE": 0.09}}, {"defect": "P in place of Al, with one Al vacancy", "searched": {"PET-MAD": {"starts": 210, "forms": 231, "paths": 1224}, "r²SCAN": {"forms": 28, "paths": 23, "further_tops_looked_at": 56}}, "forms": [{"form": "A", "P": {"height_A": 0.25, "neighbours_A": {"Al": [2.42, 2.43, 2.48, 2.49]}, "next_atom_beyond_those_A": 2.99, "Voronoi_volume_A3": 18.3, "from_the_nearest_Al_site_A": 0.81}, "emptiest_Al_site_before_it_was_emptied": {"height_A": 1.68, "neighbours_A": {"Al": [2.7, 2.7, 2.75, 2.75, 2.76, 2.77, 2.77, 2.81, 2.81, 2.82, 2.82]}, "next_atom_beyond_those_A": 3.82, "Voronoi_volume_A3": 15.6}, "nearest_atom_to_that_site_now_A": 2.33, "P_to_that_A": 2.33, "over_the_lowest_form_eV": {"r²SCAN": 0.0}}, {"form": "B", "P": {"height_A": 0.68, "neighbours_A": {"Al": [2.54, 2.55, 2.62, 2.65, 2.7, 2.8, 2.86, 3.12]}, "next_atom_beyond_those_A": 3.4, "Voronoi_volume_A3": 17.9, "from_the_nearest_Al_site_A": 0.26}, "emptiest_Al_site_before_it_was_emptied": {"height_A": 2.91, "neighbours_A": {"Al": [2.79, 2.79, 2.8, 2.8, 2.81, 2.81, 2.81, 2.82, 2.82, 2.83, 2.83, 2.92]}, "next_atom_beyond_those_A": 3.97, "Voronoi_volume_A3": 15.9}, "nearest_atom_to_that_site_now_A": 2.54, "P_to_that_A": 2.54, "over_the_lowest_form_eV": {"r²SCAN": 0.08}}, {"form": "C", "P": {"height_A": 0.25, "neighbours_A": {"Al": [2.38, 2.42, 2.47, 2.48]}, "next_atom_beyond_those_A": 3.09, "Voronoi_volume_A3": 19.4, "from_the_nearest_Al_site_A": 1.46}, "emptiest_Al_site_before_it_was_emptied": {"height_A": 1.14, "neighbours_A": {"Al": [2.8, 2.8, 2.82, 2.82, 2.82, 2.82, 2.84, 2.84, 2.9, 2.9, 2.92]}, "next_atom_beyond_those_A": 3.69, "Voronoi_volume_A3": 17.3}, "nearest_atom_to_that_site_now_A": 1.83, "P_to_that_A": 1.83, "over_the_lowest_form_eV": {"r²SCAN": 0.11}}, {"form": "D", "P": {"height_A": 0.88, "neighbours_A": {"Al": [2.53, 2.54, 2.54, 2.69, 2.82, 2.84, 2.96, 3.01, 3.11]}, "next_atom_beyond_those_A": 3.52, "Voronoi_volume_A3": 17.6, "from_the_nearest_Al_site_A": 0.39, "Bader_charge_e": -2.04}, "emptiest_Al_site_before_it_was_emptied": {"height_A": 1.68, "neighbours_A": {"Al": [2.7, 2.7, 2.75, 2.75, 2.76, 2.77, 2.77, 2.81, 2.81, 2.82, 2.82]}, "next_atom_beyond_those_A": 3.82, "Voronoi_volume_A3": 15.6}, "nearest_atom_to_that_site_now_A": 2.55, "P_to_that_A": 2.81, "over_the_lowest_form_eV": {"r²SCAN": 0.12}}, {"form": "E", "P": {"height_A": 1.05, "neighbours_A": {"Al": [2.47, 2.54, 2.57, 2.59, 2.67, 2.82]}, "next_atom_beyond_those_A": 3.12, "Voronoi_volume_A3": 17.9, "from_the_nearest_Al_site_A": 0.59}, "emptiest_Al_site_before_it_was_emptied": {"height_A": 0.65, "neighbours_A": {"Al": [2.79, 2.81, 2.81, 2.82, 2.82, 2.82, 2.82, 2.85, 2.86, 2.86, 3.14]}, "next_atom_beyond_those_A": 3.97, "Voronoi_volume_A3": 17.3}, "nearest_atom_to_that_site_now_A": 2.48, "P_to_that_A": 2.57, "over_the_lowest_form_eV": {"r²SCAN": 0.15}}, {"form": "F", "P": {"height_A": 1.34, "neighbours_A": {"Al": [2.46, 2.47, 2.58, 2.59, 2.67, 2.75, 2.95, 3.01, 3.05, 3.21]}, "next_atom_beyond_those_A": 3.69, "Voronoi_volume_A3": 16.0, "from_the_nearest_Al_site_A": 0.61}, "emptiest_Al_site_before_it_was_emptied": {"height_A": 1.14, "neighbours_A": {"Al": [2.8, 2.8, 2.82, 2.82, 2.82, 2.82, 2.84, 2.84, 2.9, 2.9, 2.92]}, "next_atom_beyond_those_A": 3.69, "Voronoi_volume_A3": 17.3}, "nearest_atom_to_that_site_now_A": 2.27, "P_to_that_A": 2.56, "over_the_lowest_form_eV": {"r²SCAN": 0.21}}, {"form": "G", "P": {"height_A": 1.08, "neighbours_A": {"Al": [2.39, 2.46, 2.48, 2.5, 2.6]}, "next_atom_beyond_those_A": 3.55, "Voronoi_volume_A3": 19.9, "from_the_nearest_Al_site_A": 1.66}, "emptiest_Al_site_before_it_was_emptied": {"height_A": 0.65, "neighbours_A": {"Al": [2.79, 2.81, 2.81, 2.82, 2.82, 2.82, 2.82, 2.85, 2.86, 2.86, 3.14]}, "next_atom_beyond_those_A": 3.97, "Voronoi_volume_A3": 17.3}, "nearest_atom_to_that_site_now_A": 1.69, "P_to_that_A": 1.69, "over_the_lowest_form_eV": {"r²SCAN": 0.21}}, {"form": "H", "P": {"height_A": 1.18, "neighbours_A": {"Al": [2.44, 2.5, 2.57, 2.64, 2.67]}, "next_atom_beyond_those_A": 2.95, "Voronoi_volume_A3": 17.9, "from_the_nearest_Al_site_A": 0.58, "Bader_charge_e": -2.12}, "emptiest_Al_site_before_it_was_emptied": {"height_A": 0.65, "neighbours_A": {"Al": [2.79, 2.81, 2.81, 2.82, 2.82, 2.82, 2.82, 2.85, 2.86, 2.86, 3.14]}, "next_atom_beyond_those_A": 3.97, "Voronoi_volume_A3": 17.3}, "nearest_atom_to_that_site_now_A": 2.44, "P_to_that_A": 2.44, "over_the_lowest_form_eV": {"r²SCAN": 0.37}}], "lowest_form_over_the_lowest_state_of_P_here_eV": {"r²SCAN": 0.37, "PBEsol": 0.48, "RPBE": 0.41}, "main_hops": [{"hop": 1, "between_forms": ["E", "G"], "atoms_that_move_A": [["P", 1.19]], "P_at_the_top": {"height_A": 1.06, "neighbours_A": {"Al": [2.4, 2.45, 2.46, 2.57]}, "next_atom_beyond_those_A": 2.84, "Voronoi_volume_A3": 19.4, "Bader_charge_e": -2.09}, "top_over_its_two_ends_eV": {"r²SCAN": [0.1, 0.04]}, "top_over_the_lowest_form_eV": {"r²SCAN": 0.25}}, {"hop": 2, "between_forms": ["D", "D"], "atoms_that_move_A": [["Al", 2.64]], "Al_at_the_top": {"height_A": 1.35, "neighbours_A": {"P": [2.47], "Al": [2.56, 2.73, 2.74, 2.8, 2.96, 3.11]}, "next_atom_beyond_those_A": 3.15, "Voronoi_volume_A3": 19.6}, "top_over_its_two_ends_eV": {"r²SCAN": [0.34, 0.34]}, "top_over_the_lowest_form_eV": {"r²SCAN": 0.46}}, {"hop": 3, "between_forms": ["C", "E"], "atoms_that_move_A": [["Al", 2.15], ["P", 1.33]], "P_at_the_top": {"height_A": 0.89, "neighbours_A": {"Al": [2.48, 2.55, 2.57, 2.58, 2.62, 2.69, 2.83, 2.84, 3.04]}, "next_atom_beyond_those_A": 3.72, "Voronoi_volume_A3": 15.5, "Bader_charge_e": -2.42}, "top_over_its_two_ends_eV": {"r²SCAN": [0.41, 0.37]}, "top_over_the_lowest_form_eV": {"r²SCAN": 0.52}}, {"hop": 4, "between_forms": ["one that isn't listed", "one that isn't listed"], "atoms_that_move_A": [["Al", 2.7]], "Al_at_the_top": {"height_A": 0.54, "neighbours_A": {"P": [2.49], "Al": [2.83, 2.88, 2.91, 2.98, 3.0, 3.01, 3.21, 3.26, 3.33]}, "next_atom_beyond_those_A": 3.69, "Voronoi_volume_A3": 21.5}, "top_over_the_lowest_form_eV": {"r²SCAN": 0.57}}, {"hop": 5, "between_forms": ["one that isn't listed", "one that isn't listed"], "atoms_that_move_A": [["Al", 2.48]], "Al_at_the_top": {"height_A": 0.7, "neighbours_A": {"P": [2.47], "Al": [2.61, 2.7, 2.74, 2.98, 3.1, 3.15]}, "next_atom_beyond_those_A": 3.26, "Voronoi_volume_A3": 19.8}, "top_over_the_lowest_form_eV": {"r²SCAN": 0.6}}, {"hop": 6, "between_forms": ["one that isn't listed", "one that isn't listed"], "atoms_that_move_A": [["Al", 2.62]], "Al_at_the_top": {"height_A": 0.87, "neighbours_A": {"P": [2.48], "Al": [2.61, 2.68, 2.74, 2.79, 2.94, 3.13]}, "next_atom_beyond_those_A": 3.2, "Voronoi_volume_A3": 19.3, "Bader_charge_e": 0.33}, "top_over_the_lowest_form_eV": {"r²SCAN": 0.63}}, {"hop": 7, "between_forms": ["F", "H"], "atoms_that_move_A": [["Al", 2.57]], "Al_at_the_top": {"height_A": 0.28, "neighbours_A": {"P": [2.41], "Al": [2.55, 2.65, 2.76, 3.01, 3.09]}, "next_atom_beyond_those_A": 3.11, "Voronoi_volume_A3": 20.1}, "top_over_its_two_ends_eV": {"r²SCAN": [0.45, 0.29]}, "top_over_the_lowest_form_eV": {"r²SCAN": 0.66}}], "lowest_route_along_[1-10]": {"hops_in_a_repeat": 5, "repeat_A": {"[1-10]": 2.82, "[11-1]": 0.0}, "highest_hop": 2, "migration_barrier_eV": {"r²SCAN": 0.46, "PBEsol": 0.34, "RPBE": 0.35}}, "lowest_route_along_[11-1]": {"hops_in_a_repeat": 13, "repeat_A": {"[1-10]": 0.0, "[11-1]": 6.92}, "highest_hop": 7, "migration_barrier_eV": {"r²SCAN": 0.66, "PBEsol": 0.58, "RPBE": 0.55}}}, {"defect": "P as an interstitial, or on a site beside an interstitial Al atom", "searched": {"PET-MAD": {"starts": 162, "forms": 55, "paths": 756}, "r²SCAN": {"forms": 11, "paths": 10, "further_tops_looked_at": 25}}, "forms": [{"form": "A", "P": {"height_A": 0.3, "neighbours_A": {"Al": [2.34, 2.34, 2.35, 2.39, 2.43]}, "next_atom_beyond_those_A": 3.29, "Voronoi_volume_A3": 15.4, "from_the_nearest_Al_site_A": 1.92}, "over_the_lowest_form_eV": {"r²SCAN": 0.0}}, {"form": "B", "P": {"height_A": 0.72, "neighbours_A": {"Al": [2.35, 2.39, 2.4, 2.61, 2.63, 2.71, 2.73, 2.79]}, "next_atom_beyond_those_A": 3.23, "Voronoi_volume_A3": 14.2, "from_the_nearest_Al_site_A": 1.92}, "over_the_lowest_form_eV": {"r²SCAN": 0.02}}, {"form": "C", "P": {"height_A": 2.6, "neighbours_A": {"Al": [2.37, 2.37, 2.38, 2.46, 2.46]}, "next_atom_beyond_those_A": 3.03, "Voronoi_volume_A3": 15.5, "from_the_nearest_Al_site_A": 1.39}, "host_atoms_well_off_their_sites": 2, "over_the_lowest_form_eV": {"r²SCAN": 0.02}}, {"form": "D", "P": {"height_A": 0.41, "neighbours_A": {"Al": [2.38, 2.4, 2.42, 2.54, 2.55, 2.61, 2.63, 2.88]}, "next_atom_beyond_those_A": 3.2, "Voronoi_volume_A3": 13.8, "from_the_nearest_Al_site_A": 2.12}, "over_the_lowest_form_eV": {"r²SCAN": 0.19}}], "lowest_form_over_the_lowest_state_of_P_here_eV": {"r²SCAN": 0.01, "PBEsol": 0.0, "RPBE": 0.0}, "main_hops": [{"hop": 1, "between_forms": ["A", "B"], "atoms_that_move_A": [["P", 1.46]], "P_at_the_top": {"height_A": 0.55, "neighbours_A": {"Al": [2.33, 2.35, 2.44, 2.53, 2.67, 2.8, 2.86]}, "next_atom_beyond_those_A": 3.0, "Voronoi_volume_A3": 14.7}, "top_over_its_two_ends_eV": {"r²SCAN": [0.09, 0.06]}, "top_over_the_lowest_form_eV": {"r²SCAN": 0.09}}, {"hop": 2, "between_forms": ["B", "D"], "atoms_that_move_A": [["P", 3.73]], "P_at_the_top": {"height_A": 0.68, "neighbours_A": {"Al": [2.34, 2.37, 2.37, 2.41, 2.58]}, "next_atom_beyond_those_A": 3.28, "Voronoi_volume_A3": 16.7}, "top_over_its_two_ends_eV": {"r²SCAN": [0.97, 0.81]}, "top_over_the_lowest_form_eV": {"r²SCAN": 0.99}}], "lowest_route_along_[1-10]": {"hops_in_a_repeat": 2, "repeat_A": {"[1-10]": 2.82, "[11-1]": 0.0}, "highest_hop": 1, "migration_barrier_eV": {"r²SCAN": 0.09, "PBEsol": 0.06, "RPBE": 0.11}}, "lowest_route_along_[11-1]": {"hops_in_a_repeat": 7, "repeat_A": {"[1-10]": 2.82, "[11-1]": 6.92}, "highest_hop": 2, "migration_barrier_eV": {"r²SCAN": 0.99, "PBEsol": 1.0, "RPBE": 0.89}}}], "result": {"in the perfect crystal": {"carried_in_r²SCAN_by": "P in place of Al, with one Al vacancy", "activation_energy_eV": {"r²SCAN": 1.23, "PBEsol": 1.15, "RPBE": 1.01}}, "along [1-10]": {"carried_in_r²SCAN_by": "P as an interstitial, or on a site beside an interstitial Al atom", "activation_energy_eV": {"r²SCAN": 0.1, "PBEsol": 0.06, "RPBE": 0.11}}, "along [11-1]": {"carried_in_r²SCAN_by": "P as an interstitial, or on a site beside an interstitial Al atom", "activation_energy_eV": {"r²SCAN": 1.0, "PBEsol": 1.0, "RPBE": 0.89}}, "segregation_energy_eV_negative_if_bound": {"r²SCAN": -0.42, "PBEsol": -0.27, "RPBE": -0.38}, "easiest_top_over_the_lowest_state_in_the_perfect_crystal_eV": {"r²SCAN": -0.32, "PBEsol": -0.21, "RPBE": -0.27}, "easiest_direction_less_the_perfect_crystal_eV": {"r²SCAN": -1.13, "PBEsol": -1.09, "RPBE": -0.9}, "agreement": "The methods agree on the sign. In r²SCAN, PBEsol and RPBE the activation energy is lower along the boundary. They span 0.23 eV, or 20% of the largest.", "with_the_segregation_energy_counted": {"about": "That difference plus the segregation energy is the change in the activation energy of the flux of P, while it's dilute and in equilibrium with the perfect crystal. A strongly bound one soon fills its sites, and then gains less.", "easiest_direction_less_the_perfect_crystal_eV": {"r²SCAN": -1.54, "PBEsol": -1.36, "RPBE": -1.28}, "agreement": "The methods agree on the sign. In r²SCAN, PBEsol and RPBE that flux has a lower activation energy along the boundary. They span 0.26 eV, or 17% of the largest."}, "log10_rates": {"about": "The common logarithm of (kT/h) exp(−E/kT), per second, with that activation energy as E. The prefactor is assumed, and entropies and correlation are left out, so it may be off by a few powers of ten.", "at_100_C": {"easiest direction": {"r²SCAN": 11.5, "PBEsol": 12.1, "RPBE": 11.4, "spread": 0.7}, "perfect crystal": {"r²SCAN": -3.7, "PBEsol": -2.6, "RPBE": -0.8, "spread": 2.9}}, "at_400_C": {"easiest direction": {"r²SCAN": 12.4, "PBEsol": 12.7, "RPBE": 12.3, "spread": 0.4}, "perfect crystal": {"r²SCAN": 3.9, "PBEsol": 4.5, "RPBE": 5.6, "spread": 1.7}}}}, "structures": {"of": "P as an interstitial, or on a site beside an interstitial Al atom, at the boundary, relaxed in r²SCAN", "cell_A": [[5.6493, 6.9189, 0.0], [-5.6493, 6.9189, 0.0], [0.0, 0.0, 26.7754]], "boundary_at_z_A": 13.39, "symbols": "Al Al Al Al Al Al Al Al Al Al Al Al Al Al Al Al Al Al Al Al Al Al Al Al Al Al Al Al Al Al Al Al Al Al Al Al Al Al Al Al Al Al Al Al Al Al Al Al Al Al Al Al Al Al Al Al Al Al Al Al Al Al Al Al Al Al Al Al Al Al Al Al Al Al Al Al Al Al Al Al Al Al Al Al Al Al Al Al Al Al Al Al Al Al Al Al Al Al Al Al Al Al Al Al Al Al Al Al Al Al Al Al Al Al Al Al Al Al Al Al Al Al Al Al Al Al Al Al P", "lowest_form_A": [[-0.71, 11.77, 0.65], [-2.12, 9.58, 1.68], [-2.12, 13.43, 25.64], [-0.71, 8.85, 26.27], [2.12, 4.85, 0.65], [0.71, 2.66, 1.68], [0.71, 6.51, 25.64], [2.12, 1.93, 26.27], [2.12, 11.77, 0.65], [0.71, 9.58, 1.68], [0.71, 13.43, 25.64], [2.12, 8.85, 26.27], [4.94, 11.77, 0.65], [3.53, 9.58, 1.68], [3.53, 13.43, 25.64], [4.94, 8.85, 26.27], [-0.7, 7.24, 2.16], [-2.12, 11.91, 3.12], [-0.71, 9.59, 4.02], [-2.12, 7.28, 4.71], [-0.71, 11.9, 5.56], [-2.13, 9.57, 6.4], [-0.71, 7.27, 7.17], [-2.13, 11.88, 8.0], [-0.72, 9.58, 8.82], [-2.1, 7.26, 9.59], [-0.72, 11.88, 10.42], [-2.12, 9.58, 11.27], [-0.71, 7.26, 12.24], [-2.15, 11.84, 12.85], [-2.12, 9.01, 14.05], [-0.74, 11.2, 15.09], [-2.14, 13.56, 15.7], [-0.72, 8.88, 16.56], [-2.14, 11.19, 17.48], [-0.76, 13.5, 18.29], [-2.13, 8.88, 19.02], [-0.72, 11.18, 19.89], [-2.14, 13.49, 20.69], [-0.72, 8.87, 21.47], [-2.12, 11.17, 22.3], [-0.71, 13.48, 23.14], [-2.12, 8.85, 23.88], [-0.7, 11.15, 24.71], [2.12, 0.32, 2.16], [0.71, 4.99, 3.12], [2.12, 2.67, 4.03], [0.71, 0.36, 4.71], [2.12, 4.98, 5.56], [0.7, 2.66, 6.41], [2.11, 0.35, 7.18], [0.69, 4.96, 7.99], [2.11, 2.65, 8.82], [0.69, 0.34, 9.65], [2.1, 4.96, 10.43], [0.68, 2.66, 11.23], [2.27, 0.38, 12.0], [0.68, 4.94, 12.85], [0.67, 2.36, 13.98], [2.11, 4.35, 15.1], [0.68, 6.64, 15.65], [2.08, 1.99, 16.56], [0.68, 4.28, 17.46], [2.09, 6.58, 18.19], [0.69, 1.96, 19.03], [2.1, 4.27, 19.87], [0.69, 6.57, 20.67], [2.11, 1.96, 21.46], [0.7, 4.26, 22.3], [2.12, 6.55, 23.14], [0.7, 1.94, 23.88], [2.12, 4.24, 24.72], [2.12, 7.24, 2.17], [0.71, 11.92, 3.12], [2.12, 9.59, 4.02], [0.7, 7.28, 4.7], [2.12, 11.9, 5.56], [0.7, 9.58, 6.41], [2.1, 7.27, 7.17], [0.7, 11.89, 8.01], [2.1, 9.57, 8.82], [0.69, 7.23, 9.65], [2.1, 11.87, 10.42], [0.68, 9.45, 11.22], [2.08, 7.26, 12.24], [0.68, 11.57, 12.79], [0.68, 8.96, 14.03], [2.09, 11.2, 15.09], [0.68, 13.49, 16.01], [2.08, 8.89, 16.56], [0.68, 11.17, 17.49], [2.13, 13.5, 18.28], [0.69, 8.86, 19.03], [2.1, 11.18, 19.89], [0.7, 13.48, 20.71], [2.11, 8.87, 21.47], [0.7, 11.17, 22.31], [2.12, 13.48, 23.14], [0.71, 8.85, 23.88], [2.13, 11.15, 24.71], [4.94, 7.24, 2.17], [3.53, 11.91, 3.12], [4.94, 9.59, 4.02], [3.53, 7.28, 4.71], [4.94, 11.9, 5.56], [3.52, 9.58, 6.41], [4.93, 7.27, 7.18], [3.52, 11.88, 7.99], [4.92, 9.57, 8.83], [3.48, 7.26, 9.6], [4.92, 11.87, 10.43], [3.5, 9.57, 11.26], [4.76, 7.3, 12.01], [3.5, 11.82, 12.84], [3.47, 9.02, 14.05], [4.88, 11.28, 15.1], [3.5, 13.56, 15.71], [4.92, 8.9, 16.56], [3.5, 11.19, 17.47], [4.93, 13.5, 18.19], [3.51, 8.88, 19.02], [4.93, 11.19, 19.87], [3.53, 13.49, 20.69], [4.93, 8.87, 21.46], [3.53, 11.17, 22.3], [4.95, 13.47, 23.14], [3.53, 8.86, 23.88], [4.94, 11.16, 24.72], [0.7, -0.01, 13.69]], "top_of_the_easiest_route_A": [[-0.71, 11.77, 0.65], [-2.12, 9.58, 1.68], [-2.12, 13.43, 25.64], [-0.71, 8.85, 26.27], [2.12, 4.85, 0.65], [0.71, 2.66, 1.68], [0.71, 6.51, 25.64], [2.12, 1.93, 26.27], [2.12, 11.77, 0.65], [0.71, 9.58, 1.68], [0.71, 13.43, 25.64], [2.12, 8.85, 26.27], [4.94, 11.77, 0.65], [3.53, 9.58, 1.68], [3.53, 13.43, 25.64], [4.94, 8.85, 26.27], [-0.72, 7.24, 2.17], [-2.14, 11.91, 3.12], [-0.73, 9.58, 4.02], [-2.15, 7.27, 4.71], [-0.74, 11.9, 5.56], [-2.16, 9.57, 6.41], [-0.76, 7.27, 7.19], [-2.18, 11.87, 7.99], [-0.78, 9.57, 8.83], [-2.19, 7.27, 9.67], [-0.77, 11.86, 10.41], [-2.19, 9.56, 11.27], [-0.77, 7.29, 12.21], [-2.16, 11.83, 12.81], [-2.1, 8.94, 14.04], [-0.7, 11.14, 15.08], [-2.06, 13.53, 15.72], [-0.68, 8.85, 16.56], [-2.08, 11.17, 17.47], [-0.7, 13.48, 18.25], [-2.08, 8.86, 19.03], [-0.68, 11.17, 19.88], [-2.1, 13.47, 20.68], [-0.68, 8.86, 21.47], [-2.09, 11.16, 22.3], [-0.69, 13.46, 23.14], [-2.1, 8.84, 23.88], [-0.68, 11.14, 24.71], [2.11, 0.32, 2.17], [0.69, 4.99, 3.12], [2.1, 2.67, 4.03], [0.68, 0.36, 4.7], [2.08, 4.98, 5.56], [0.66, 2.66, 6.42], [2.08, 0.35, 7.18], [0.64, 4.96, 8.0], [2.05, 2.65, 8.83], [0.66, 0.34, 9.61], [2.04, 4.96, 10.42], [0.62, 2.66, 11.24], [2.05, 0.39, 12.18], [0.67, 4.95, 12.86], [0.82, 2.28, 13.97], [2.18, 4.35, 15.09], [0.74, 6.6, 15.64], [2.16, 1.97, 16.56], [0.74, 4.26, 17.45], [2.14, 6.56, 18.2], [0.74, 1.94, 19.03], [2.14, 4.25, 19.87], [0.73, 6.55, 20.67], [2.14, 1.94, 21.47], [0.73, 4.24, 22.3], [2.14, 6.54, 23.14], [0.72, 1.93, 23.88], [2.14, 4.23, 24.71], [2.11, 7.24, 2.17], [0.69, 11.91, 3.12], [2.1, 9.59, 4.02], [0.67, 7.27, 4.7], [2.08, 11.9, 5.56], [0.66, 9.58, 6.41], [2.04, 7.27, 7.15], [0.65, 11.89, 8.0], [2.04, 9.59, 8.82], [0.62, 7.25, 9.66], [2.04, 11.91, 10.43], [0.64, 9.52, 11.24], [2.03, 7.27, 12.19], [0.69, 11.72, 12.82], [0.72, 8.94, 14.03], [2.13, 11.16, 15.09], [0.87, 13.44, 16.04], [2.15, 8.85, 16.55], [0.73, 11.13, 17.49], [2.2, 13.48, 18.32], [0.73, 8.83, 19.03], [2.15, 11.15, 19.89], [0.73, 13.46, 20.71], [2.14, 8.85, 21.47], [0.73, 11.16, 22.31], [2.14, 13.46, 23.14], [0.72, 8.84, 23.88], [2.14, 11.15, 24.71], [4.93, 7.24, 2.17], [3.51, 11.91, 3.12], [4.92, 9.59, 4.02], [3.5, 7.28, 4.7], [4.91, 11.9, 5.56], [3.49, 9.58, 6.41], [4.89, 7.28, 7.16], [3.48, 11.89, 8.01], [4.87, 9.57, 8.84], [3.39, 7.26, 9.53], [4.87, 11.89, 10.45], [3.42, 9.62, 11.28], [4.72, 7.31, 11.8], [3.48, 11.9, 12.87], [3.54, 8.97, 14.03], [4.94, 11.19, 15.08], [3.57, 13.51, 15.68], [4.99, 8.88, 16.59], [3.55, 11.17, 17.46], [4.98, 13.47, 18.18], [3.56, 8.85, 19.02], [4.97, 11.17, 19.87], [3.58, 13.47, 20.7], [4.96, 8.86, 21.47], [3.56, 11.15, 22.3], [4.97, 13.46, 23.14], [3.55, 8.85, 23.88], [4.96, 11.15, 24.72], [-0.1, 0.01, 13.94]]}, "run_times": ["search for forms and paths on the learned potential PET-MAD, 42 runs (107 to 129 atoms): 1 to 2,471 s each on 8 vCPUs (AMD EPYC 9755).", "search for forms and paths on the learned potential PET-MAD, 2 runs (127 to 129 atoms): 9,730 to 10,394 s each on 16 vCPUs (AMD EPYC 9755).", "force constants on the learned potential PET-MAD, from which DFT's optimiser starts, 25 runs (127 to 129 atoms): 57 to 382 s each on 8 vCPUs (AMD EPYC 9755).", "r²SCAN relaxations of forms, paths and saddles in the DFT code, 35 runs (127 to 129 atoms): 7 to 108 s each on one H100.", "r²SCAN single point, with a search for lower electronic states, in the DFT code, 30 runs (107 to 129 atoms): 12 to 31 s each on one H100.", "PBEsol stresses of the perfect crystal, for its lattice, in the DFT code (1 atoms): 4 s on 16 vCPUs (AMD EPYC).", "PBEsol single point, with a search for lower electronic states, in the DFT code, 15 runs (107 to 129 atoms): 11 to 22 s each on one H100.", "RPBE stresses of the perfect crystal, for its lattice, in the DFT code (1 atoms): 4 s on 16 vCPUs (AMD EPYC).", "RPBE single point, with a search for lower electronic states, in the DFT code, 15 runs (107 to 129 atoms): 11 to 30 s each on one H100.", "r²SCAN single point, with a search for lower electronic states, in the DFT code (128 atoms): 12 s on one H200.", "PBEsol single point, with a search for lower electronic states, in the DFT code (128 atoms): 16 s on one H200.", "RPBE single point, with a search for lower electronic states, in the DFT code (128 atoms): 12 s on one H200.", "r²SCAN relaxations of forms, paths and saddles in the DFT code, 16 runs (107 to 109 atoms): 35 to 1,462 s each on 8 vCPUs (AMD EPYC 9755).", "r²SCAN single point, with a search for lower electronic states, in the DFT code (108 atoms): 95 s on 8 vCPUs (AMD EPYC).", "PBEsol single point, with a search for lower electronic states, in the DFT code (108 atoms): 39 s on 8 vCPUs (AMD EPYC).", "RPBE single point, with a search for lower electronic states, in the DFT code (108 atoms): 50 s on 8 vCPUs (AMD EPYC)."]}